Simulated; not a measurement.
{"formula": "NiIr2Sn4", "space_group": "R-3m", "property": "relaxed structure and formation energy", "method": {"name": "r²SCAN", "program": "our DFT code", "known_error": "On alloys and other crystals with few anions or none in our tests, it missed measured formation enthalpies by 0.05 eV per atom and volumes by 1.5% on average. Its competing phases and elements may have used any of our builds. Put on one zero, their energies agreed within 0.13 meV per atom in nine of ten, but about one magnetic run in fifty ended in another state."}, "notes": ["A learned potential took the relaxation's first steps, and DFT finished it. No distortion of lower symmetry was looked for, except any that an order of spins or orbitals brings, so the crystal may be unstable against one.", "The values with spin–orbit coupling rest on a further run, with no atom moved. All the others leave it out. In our tests on six compounds, our DFT code and VASP differed by 0.01 eV per atom on average in the coupling's effect on the formation energy.", "The hull is built from a list of measured and predicted phases of these elements, in the same method. Most of those were relaxed by a learned potential and then loosely by DFT, which in a few left the potential's cell as it was.", "In our tests the cohesive energies of 22 transition metals missed by 0.4 eV per atom on average, and a compound carries its elements' errors in proportion.", "The states at the Fermi level are averaged over about 0.1 eV.", "A label such as Sn1 counts that element's sites, in the structure's order.", "The formation energy is relative to ferromagnetic fcc Ni, fcc Ir and grey Sn.", "Our list of phases has no other structure of this formula, so none was compared.", "r²SCAN puts grey tin, the reference for Sn, about 0.1 eV per atom too far below white tin, the metal (against the real difference in Mehl et al., arXiv:2010.07168). So a metal's formation energy can be about 0.1 eV too high for each Sn atom, as our fit to measured intermetallics also finds, with a wide scatter. That changes its energy above the hull only where elemental Sn is a competing phase."], "values": {"formation_energy_eV_per_atom": -0.229, "energy_above_hull_meV_per_atom": 49, "cohesive_energy_eV_per_atom": 4.79, "band_gap_eV": 0.0, "states_at_fermi_level_per_eV_per_atom": 0.41, "unenhanced_sommerfeld_coefficient_mJ_per_K2_per_mol_of_atoms": 0.97, "density_g_per_cm3": 11.05, "volume_Å3_per_atom": 19.71, "magnetic_order": "none", "formation_energy_with_spin_orbit_eV_per_atom": -0.216, "band_gap_with_spin_orbit_eV": 0.0, "states_at_fermi_level_with_spin_orbit_per_eV_per_atom": 0.43, "dimensions_of_bonding": 3, "is_polar": false, "nearest_neighbours_Å": {"Ni–Ir": 2.6, "Ir–Sn": 2.64, "Ni–Sn": 2.69}, "neighbours": {"Ni": "2 Ir at 2.60 Å and 6 Sn at 2.69 Å", "Ir": "1 Ni at 2.60 Å and 7 Sn (3 at 2.64, 3 at 2.78 and 1 at 2.89 Å)", "Sn1": "4 Ir (3 at 2.64 and 1 at 2.89 Å) and 6 Sn (3 at 3.01 and 3 at 3.45 Å)", "Sn2": "3 Ni at 2.69 Å, 3 Ir at 2.78 Å and 6 Sn (3 at 3.40 and 3 at 3.45 Å)"}, "lowest_mixture_of_other_formulas": [{"formula": "NiIrSn2", "space_group": "Pnnm", "share_of_atoms": 0.571, "formation_energy_eV_per_atom": -0.262, "structure_is_by_analogy": true}, {"formula": "IrSn2", "space_group": "Fm-3m", "share_of_atoms": 0.429, "formation_energy_eV_per_atom": -0.298, "structure_is_from": "the Materials Project"}], "energy_above_that_mixture_meV_per_atom": 49}, "structure": {"cell": {"a": 4.171, "c": 27.465}, "sites": [["Ni", "3a", 0, 0, 0], ["Ir", "6c", 0, 0, 0.0946], ["Sn", "6c", 0, 0, 0.1997], ["Sn", "6c", 0, 0, 0.3771]], "relaxed_in": "r²SCAN", "before_relaxation": {"source": "a calculated one from the Alexandria database", "space_group": "R-3m", "cell": {"a": 4.22, "c": 27.712}, "sites": [["Ni", "3a", 0, 0, 0], ["Ir", "6c", 0, 0, 0.0944], ["Sn", "6c", 0, 0, 0.1999], ["Sn", "6c", 0, 0, 0.3774]]}}, "notes_on_the_results": {"notes": ["No lower state came from starting with parallel or opposed spins."]}, "run_times": {"relaxation_and_ground_state": ["The learned potential PET-OMat, first guess at the structure, which DFT may not use (7 atoms): 9 s on 4 vCPUs (AMD EPYC).", "Our DFT code, r²SCAN single point, 7 runs (7 atoms): from 7 s (338 k-points, light settings) to 16 s (338 k-points, spin-polarised, light settings) on 4 vCPUs (AMD EPYC), summing to 85 s.", "Our DFT code, r²SCAN single point, 3 runs (14 atoms, spin-polarised, light settings): from 9 s (169 k-points) to 15 s (196 k-points) on 16 vCPUs (AMD EPYC), summing to 39 s.", "Our DFT code, r²SCAN relaxation (7 atoms, 338 k-points, 6 steps): 15 s on 4 vCPUs (AMD EPYC).", "Our DFT code, r²SCAN single point with band energies (7 atoms, 392 k-points, bands at 208 k-points): 8 s on 16 vCPUs (AMD EPYC).", "Our DFT code, r²SCAN single point with density of states (7 atoms, 196 k-points, 1,568-point k-mesh for the density of states): 14 s on 4 vCPUs (AMD EPYC).", "Our DFT code, r²SCAN+SOC single point with density of states (7 atoms, 196 k-points, 1,568-point k-mesh for the density of states): 22 s on 16 vCPUs (AMD EPYC).", "Together these used 27 vCPU-minutes."]}}